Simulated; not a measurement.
{"formula": "Bi2Sb2Te3Se3", "space_group": "R3m", "property": "Seebeck coefficient against doping and temperature", "of": {"carriers": "holes"}, "method": {"name": "Boltzmann equation at a constant relaxation time, on HSE06's bands with spin–orbit coupling, as our own script fitted them to its levels and r²SCAN's", "program": "The DFT code and BoltzTraP2 26.3.1", "known_error": "In our tests on five undoped semimetals at 300 K, it had the wrong sign in two, and missed the measured coefficients by 8 to 79 μV/K, while it gave another, Fe₂VAl, a false gap of about 1 eV. In later tests with the DFT code on ScAs and WSi₂, whose bands overlap by over 1 eV, it had the right signs, and missed their small coefficients by up to 7 μV/K. In our tests on 16 doped crystals with gaps under 1 eV in r²SCAN, it missed 66 measured coefficients by 20 μV/K in the median, and nine in ten by under 70. Our checks add no k-points between the lines that a note describes, so a value can occasionally be off by several times what they show, above all where many bands cross near an edge, as in a supercell."}, "notes": ["Each mass is that of one parabolic band with as many holes and the same conductivity or Seebeck coefficient. Those are of the holes alone, and count the undoped crystal's own among them.", "The values without an axis are for grains of all orientations side by side.", "While one sign of carrier conducts, the coefficient depends on how the relaxation time changes with energy, and not on its length. The second set of values has scattering in proportion to the density of states, which in doped crystals missed measurements by more, nearly always falling short, and sometimes had the wrong sign.", "Doping only moves the Fermi level in the static crystal's bands, which is crude at 10²¹ per cm³. Phonon drag and polarons are left out, and whether the crystal can be so doped or so heated isn't calculated.", "The remaining notes are on the crystal's structure and ground state.", "The ground state's two gaps alone don't show whether spin–orbit coupling has inverted the bands.", "Without spin–orbit coupling, the gap in r²SCAN+rVV10 of a compound of Pb, Bi or Po can be far wider than the real one, as it is in PbTe and Bi₂Te₃.", "With spin–orbit coupling a gap in r²SCAN+rVV10 is usually too narrow, unless the bands are inverted, so it needn't be nearer the real one than the gap without."], "caution": "Some of these results are doubtful; see the notes after them.", "values": {"net_doping_per_cm3": [1e+18, 1e+19, 1e+20, 1e+21], "seebeck_coefficient_microvolt_per_K": {"300 K": [146, 143, 106, 19], "600 K": [58, 156, 170, 56], "900 K": [34, 71, 190, 95]}, "seebeck_coefficient_with_scattering_by_density_of_states_microvolt_per_K": {"300 K": [118, 20, -64, -19], "600 K": [24, 42, -23, -16], "900 K": [-19, -12, 0, -22]}, "seebeck_coefficient_by_axis_microvolt_per_K": {"a": {"300 K": [139, 146, 104, 23], "600 K": [33, 140, 168, 60], "900 K": [5, 42, 183, 97]}, "c": {"300 K": [169, 133, 112, 5], "600 K": [178, 220, 175, 44], "900 K": [213, 226, 214, 89]}}, "conductivity_over_relaxation_time_1e18_per_ohm_m_s": {"300 K": [0.34, 1.5, 6.8, 29], "600 K": [1.1, 1.3, 5.6, 27], "900 K": [2.4, 2.5, 4.8, 25]}, "conductivity_over_relaxation_time_by_axis_1e18_per_ohm_m_s": {"a": {"300 K": [0.39, 1.7, 8.0, 33], "600 K": [1.4, 1.6, 6.5, 32], "900 K": [3.1, 3.1, 5.7, 30]}, "c": {"300 K": [0.23, 1.0, 4.4, 20], "600 K": [0.57, 0.81, 3.8, 18], "900 K": [1.0, 1.1, 3.1, 17]}}, "undoped_seebeck_coefficient_microvolt_per_K": {"300 K": 38, "600 K": 43, "900 K": 29}, "undoped_seebeck_coefficient_with_scattering_by_density_of_states_microvolt_per_K": {"300 K": 68, "600 K": 20, "900 K": -20}, "undoped_seebeck_coefficient_by_axis_microvolt_per_K": {"a": {"300 K": 24, "600 K": 18, "900 K": 1}, "c": {"300 K": 94, "600 K": 169, "900 K": 211}}, "undoped_conductivity_over_relaxation_time_1e18_per_ohm_m_s": {"300 K": 0.26, "600 K": 1.1, "900 K": 2.4}, "undoped_conductivity_over_relaxation_time_by_axis_1e18_per_ohm_m_s": {"a": {"300 K": 0.31, "600 K": 1.4, "900 K": 3.1}, "c": {"300 K": 0.17, "600 K": 0.55, "900 K": 0.99}}, "undoped_carriers_of_each_sign_per_cm3": {"300 K": 6.7e+17, "600 K": 6.6e+18, "900 K": 2.1e+19}, "fermi_level_below_the_valence_band_top_eV": {"300 K": [-0.01, 0.06, 0.15, 0.34], "600 K": [-0.04, -0.01, 0.11, 0.33], "900 K": [-0.08, -0.06, 0.05, 0.3]}, "conductivity_mass_in_electron_masses": {"300 K": [0.13, 0.19, 0.41, 0.98], "600 K": [0.35, 0.37, 0.51, 1.0], "900 K": [0.57, 0.58, 0.65, 1.1]}, "seebeck_mass_in_electron_masses": {"300 K": [0.17, 0.27, 0.83, 0.62], "600 K": [0.52, 0.56, 0.82, 0.95], "900 K": [0.8, 0.81, 0.9, 1.1]}, "highest_power_factor_over_relaxation_time_1e10_W_per_m_K2_s": {"300 K": 8.0, "600 K": 18, "900 K": 26}, "doping_at_that_power_factor_per_cm3": {"300 K": 2e+20, "600 K": 2e+20, "900 K": 4e+20}, "seebeck_coefficient_at_that_power_factor_microvolt_per_K": {"300 K": 91, "600 K": 138, "900 K": 141}, "with_a_coefficient_of_at_least_100_microvolt_per_K": {"highest_power_factor_over_relaxation_time_1e10_W_per_m_K2_s": {"300 K": 7.9}, "doping_at_that_power_factor_per_cm3": {"300 K": 1e+20}, "seebeck_coefficient_at_that_power_factor_microvolt_per_K": {"300 K": 100}}, "gap_of_these_bands_eV": 0.06}, "structure": {"cell": {"a": 4.212, "c": 60.521}, "sites": [["Bi", "3a", 0, 0, 0], ["Bi", "3a", 0, 0, 0.4959], ["Sb", "3a", 0, 0, 0.1018], ["Sb", "3a", 0, 0, 0.6058], ["Te", "3a", 0, 0, 0.1924], ["Te", "3a", 0, 0, 0.4069], ["Te", "3a", 0, 0, 0.9106], ["Se", "3a", 0, 0, 0.3023], ["Se", "3a", 0, 0, 0.6919], ["Se", "3a", 0, 0, 0.7984]], "relaxed_in": "r²SCAN+rVV10", "starting_structure": "a calculated one from the Materials Project"}, "ground_state": {"method": "r²SCAN+rVV10", "program": "dft", "energy_above_hull_meV_per_atom": 2, "magnetic_order": "none"}, "notes_on_the_results": {"notes": ["The bands are r²SCAN's, corrected by a fit to HSE06's own levels at 46 k-points. Near the edges the fit misses a point that is left out of it by about 10 meV, on average.", "The bands have a gap of 0.06 eV. A narrow gap or an overlap can change much with the method, and these results with it. HSE06 was made self-consistent on a thin k-mesh, which can widen a narrow gap by about 0.05 eV.", "The sums count the calculated bands' states within 1.2 eV of the band edges, with BoltzTraP2's limit on the Fermi function's argument (fd._FD_XMAX) set to 60. For the second set, our script finds the mean squared velocity at each energy in bins of 0.005 meV, on up to eight randomly shifted k-meshes.", "BoltzTraP2 interpolated the bands from 974 k-points that symmetry leaves distinct, and misses further points near the edges by about 3 meV. The crystal's lattice planes lie up to 20.2 Å apart, so each k-point near a band edge was put on a line of 16 across the zone, at right angles to those planes. As a check, the sums were repeated with lines of half as many, and with a Fourier series that is smoother from one line to the next, and on a coarser mesh of the interpolated bands, each time with other random shifts. That changes the given tables of Seebeck coefficients and conductivities by 5% or less, with a coefficient's size taken as at least 86 μV/K and at most 500.", "The undoped crystal's own electrons and holes change the coefficient by 10 μV/K or more up to 10¹⁸ per cm³ at 300 K, up to 10¹⁹ at 600 K and up to 10²⁰ at 900 K, and the second set's often at heavier doping and lower temperature too. Those values hang on the gap, and on giving electrons and holes the same relaxation time.", "The undoped values hang on the gap, and the coefficient above all on the assumption that electrons and holes have the same relaxation time. At 900 K the two sets disagree even in its sign, so the bands alone don't settle it.", "The highest power factor is sought among the dopings of 10¹⁷ to 10²¹ per cm³ that give the coefficient the carriers' own sign, and leave the Fermi level within 0.5 eV of the gap. At 300 K its coefficient is under 100 μV/K in size, so the carriers' own conduction of heat would leave a poor thermoelectric."]}, "run_times": {"this_property": ["r²SCAN single point, 2 runs (10 atoms): 11 s (49 k-points) and 18 s (169 k-points) on 4 vCPUs (AMD EPYC).", "r²SCAN single point with band energies, 2 runs (10 atoms, 100 k-points): 8 s (bands at 3 k-points) and 15 s (bands at 55 k-points) on 4 vCPUs (AMD EPYC).", "r²SCAN+SOC single point with band energies, 7 runs (10 atoms, 64 k-points): from 15 s (bands at 8 k-points) to 55 s (bands at 73 k-points) on 16 vCPUs, summing to 3.2 min.", "Gaussian-process model of a hybrid's correction to the bands, 4 runs: 1 to 2 s each on 4 vCPUs (AMD EPYC), summing to 6 s.", "HSE06+SOC single point with band energies, 4 runs (10 atoms, 16 k-points, light settings): from 2.1 min (bands at 9 k-points) to 4.3 min (bands at 12 k-points) on 32 vCPUs, summing to 12 min.", "r²SCAN+SOC single point with band energies, 9 runs (10 atoms, 64 k-points): from 84 s (bands at 91 k-points) to 3.2 min (bands at 92 k-points) on 16 vCPUs (Intel Xeon), summing to 21 min.", "BoltzTraP2, band interpolation and Boltzmann transport, 4 runs (10 atoms, 16 bands): from 29 s (494 irreducible k-points) to 56 s (974 irreducible k-points) on 4 vCPUs (AMD EPYC), summing to 3.2 min.", "Together these used 13 vCPU-hours."]}}